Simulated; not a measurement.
{"step": "Si2H6* → SiH3SiH2* + H*", "covered_by": "CH3O*, 12 in the cell, or 7.9 a nm²", "face": "TaSi₂(10-12)", "about": "Part of a network of reactions for the thermal atomic layer deposition of TaSi2 on itself. The slab was cut from the crystal at rev-vdW-DF2's lattice (a = 4.800, c = 6.586 Å), and is 7.6 Å thick, with its lowest 52% of atoms held and Si outermost. In rev-vdW-DF2 it had the lowest surface energy of 24 endings of 6 low-index faces that aren't polar, each in its smallest cell, at chemical potentials midway between those of the film's equilibria with its two neighbouring solids. In rev-vdW-DF2's tests of this slab with Cl, CO and an adatom, a finer k-mesh than the energies' moved an energy of adsorption by up to 0.009 eV (0.6%), a wider cell (where the site was the same) by 0.01 eV (0.7%), and more held layers by 0.06 eV (3.8%), where the percentages are of those energies' mean size.", "method": "Plane-wave PAW DFT in our DFT code. rev-vdW-DF2 made the structures and vibrations, from starts that learned potentials proposed, and r²SCAN+rVV10, optB88-vdW and RPBE are single points on those structures. optB88-vdW is close kin to rev-vdW-DF2, so their agreement shows little. RPBE has no dispersion, so it binds large fragments too weakly, to the slab and to each other. A star marks what is adsorbed. Energies are electronic, with no zero-point energy unless they say so. PET-MAD ran with D3 dispersion. The slab is Ta27Si60, with its lowest 45 atoms held, in a cell of 1.53 nm² by 25 Å, with a dipole correction. Its k-mesh is 2×2 shifted for structures and 3×3 shifted for energies, which are extrapolated from a Gaussian smearing of 0.2 eV. Each energy had a search for lower electronic states. rev-vdW-DF2's also tested for a magnet, and the other methods have spin only where it found one. In a bond or a structure the slab's atoms are marked (s) and the layer's (l), and z is from the slab's highest atom under the layer alone. Atoms count as bonded within 1.22 times the sum of their covalent radii plus 0.1 Å, and hollows of different stacking aren't told apart. Wavenumbers are with the slab held still, so by the reduced mass the stretch of a bond to one of its atoms is too low, by up to about half where that atom is much the lighter. The layer is held still too, so the stretch of a heavy atom's bond to one of its light atoms can be several times too low. The layer's copies are spectators, and whatever the equation names is added to them. Every structure has that same count, which stay whole on the slab but are arranged anew, and its energy is taken against the layer alone, as its own search arranged it, which needn't be the lowest way. What is added can squeeze the spectators into the rest of a small cell, which can cost more than on a wide face at this coverage. Only a metal atom that is added, bare or in a complex, may bond to spectators, and not if one of its ligands is their like. Any other bond to one counts as another species, and so as another step. Whether such a layer would form, or last at a process's temperature, isn't tested here. Each reactant and product is at its lowest found, in a cell of its own with the whole layer. But Si2H6* was sought by landing the free molecule, so a lower form may lie behind a barrier. A path may pass through such a form, and the values still count from the given one.", "the_layer_alone_in_rev-vdW-DF2": {"copies_by_their_bonds": {"O to 1 Si and 1 Ta": 7, "O to 1 Si": 5}, "it_rebuilds_the_face": "It moves atoms of the slab by up to about 1.5 Å."}, "search": "The learned potential PET-MAD began 18 scans and 40 guesses with the bonds half made, tried tops in 64 further arrangements of the spectators, and refined the lowest. DFT tried 4 of its lowest paths, and a lower one may exist. Moves between sites, of the spectators too, are taken to be faster than the step.", "known_errors": ["Against 15 barriers of small molecules on Ru, Rh, Ir and NiAl, derived from measurements (three are those of functionals that match molecular beams, one of them RPBE), the mean absolute error was 0.41 eV (46% of the mean size) in rev-vdW-DF2, 0.50 (55%) in r²SCAN+rVV10, 0.35 (39%) in optB88-vdW and 0.16 (18%) in RPBE. On average rev-vdW-DF2 put the 7 from the gas 0.56 eV (77%) too low, the 5 splittings on the surface 0.29 eV (31%) too low and the 3 recombinations 0.28 eV (22%) too high. In rev-vdW-DF2, 29 differences between them of over 0.2 eV (0.87 on average) were 58% off, and 86% had the right sign. So rev-vdW-DF2 missed our pass mark (0.2 eV and 25%, with differences under 50% off and 85% right in sign). RPBE met it. Trends between faces are barely tested. No measured case had a halogen, a precursor or a large ligand, or was on Mo or a silicide.", "That check is of clean faces. Among spectators only two values were checked, water's binding among O on Ru and CO's barrier to burning among O on Rh (with 0.44 of a layer, against the measured 0.5), and the mean absolute error was 0.18 eV (20% of the mean size) in rev-vdW-DF2, 0.33 (37%) in r²SCAN+rVV10, 0.18 (21%) in optB88-vdW and 0.27 (30%) in RPBE. These are too few for a pass.", "A lower arrangement may exist. A fragment that is no step's reactant has seldom had such a start.", "Of 161 random states and tops on covered faces, a search twice as long from another seed found one lower by over 0.1 eV for 29 (18%), by 1.12 eV at most, and only a higher one for 25. It found one for 1 of the 2 that had none.", "In 14 random cases with no spin in the narrower cells, VASP's r²SCAN+rVV10 gave the saddles' heights over their two ends within 0.008 eV of this program's on average (1.0% of their mean size), and 0.04 eV at worst."], "outcome": "On the lowest proposed path DFT found no saddle, and its start relaxed straight to the products. The top is no stationary point: DFT relaxed it with its reacting coordinates held where PET-MAD's path was highest, and with springs on any other bond within the adsorbate that was about to part.", "top_above_the_free_molecule_eV": {"covered": {"r²SCAN+rVV10": -0.92, "optB88-vdW": -0.46, "RPBE": 0.61, "signs": "differ, but only by RPBE's"}, "clean": {"rev-vdW-DF2": -1.24, "r²SCAN+rVV10": -1.38, "optB88-vdW": -0.98, "RPBE": -0.28}}, "top_above_the_products_eV": {"covered": {"r²SCAN+rVV10": 0.99, "optB88-vdW": 0.7, "RPBE": 0.45}, "clean": {"rev-vdW-DF2": 0.63, "r²SCAN+rVV10": 0.76, "optB88-vdW": 0.48, "RPBE": 0.51}}, "rates": {"about": "By transition-state theory, at kT/h over the highest in free energy of the top and the two sides, with no tunnelling, diffusion or count of equivalent paths. Where two fragments meet, a constant is per site, and is to be multiplied by both coverages. The adsorbate's atoms vibrate harmonically on a rigid slab, with imaginary modes and those under 50 cm⁻¹ raised to that, which understates the entropy of what is loosely bound. They leave out the layer's own vibrations and the entropy of its arrangements. The reactants apart have no energy here, so no rise to them is counted.", "°C": [200, 300, 400], "backward": {"rev-vdW-DF2_zero_point_change_to_the_top_eV": -0.03, "rev-vdW-DF2_prefactor_over_the_top_at_300_°C_per_s": "1.3e+13", "log10_rate_constant_per_s": {"rev-vdW-DF2": [4.4, 6.0, 7.1], "r²SCAN+rVV10": [2.8, 4.6, 5.9], "optB88-vdW": [5.8, 7.2, 8.1], "RPBE": [8.5, 9.4, 10.0], "range": [5.7, 4.8, 4.1], "range_without_RPBE": [3.0, 2.6, 2.2]}}}, "in_rev-vdW-DF2": {"apart": {"H*": "H to 1 Si and 1 Ta", "SiH3SiH2*": "Si to 2 Si and 2 Ta; H to 1 Si and 1 Ta; H to 1 Ta"}, "along_the_path": {"top": {"eV_against_the_top_on_the_structures_mesh": 0.0, "parting_Si5–H8_Å": 2.1, "bonded": "Si to 1 Si and 2 Ta; H to 1 Ta (×2)"}, "after": {"eV_against_the_top_on_the_structures_mesh": -0.19, "parting_Si5–H8_Å": 2.85, "bonded": "Si to 1 Si and 2 Ta; H to 1 Ta; H to 1 Si and 1 Ta"}}, "at_the_top": {"bonds_to_the_slab_Å": {"Si5–Si(s)": [2.6], "Si5–Ta(s)": [2.6, 2.82], "H7–Ta(s)": [1.93], "H8–Ta(s)": [1.84]}, "own_bonds_Å": {"Si1–H2": 1.49, "Si1–H3": 1.5, "Si1–H4": 1.51, "Si1–Si5": 2.37, "Si5–H6": 1.52, "Si5–H7": 1.68}, "bader_charge_e": -0.65, "bader_charges_e": {"Si1": 1.92, "H2": -0.65, "H3": -0.65, "H4": -0.67, "Si5": 0.98, "H6": -0.65, "H7": -0.58, "H8": -0.35}, "work_function_eV": {"the_layer_alone": 3.07, "with_it": 3.33}, "wavenumbers_cm-1": "233i 118 136 185 204 243 300 437 464 494 525 526 719 834 863 920 941 1235 1385 1641 2050 2081 2128 2157", "to_the_nearest_spectators_Å": ["H6–H(l) 1.89", "H7–H(l) 1.92", "H6–H(l) 2.09"], "structure_Å": "Si1 0.00 0.00 2.45; H2 -1.13 -0.93 2.77; H3 -0.40 1.39 2.85; H4 1.12 -0.34 3.40; Si5 1.10 0.18 0.36; H6 2.15 0.92 1.16; H7 0.43 1.63 -0.15; H8 2.62 -1.26 0.18; Ta(s) 0.72 1.59 -2.05; Ta(s) 2.11 -1.24 -1.58; Si(s) 3.09 1.11 -1.04; H(l) 2.93 2.52 1.80; H(l) -0.18 2.95 1.11; H(l) 3.68 0.29 2.43"}}, "notes": ["In rev-vdW-DF2 the reactant's state has a rearranged layer and slab, which by themselves lie 0.90 eV below those against which the top is taken. The path wasn't joined to it, so no energy or rate is taken from that state.", "On the clean face, the saddle's mode hardly changes the reacting Si–H distance, so it's mainly another motion, such as a turn, a slide or an approach to the slab."], "doubts": ["Some of these results are doubtful; see the notes after them."], "notes_on_the_results": {"doubts": ["H*, with the layer, moves an atom of the slab by about 1.41 Å, so it doesn't simply lie on the face as that was cut.", "SiH3SiH2*, with the layer, moves an atom of the slab by about 1.07 Å, so it doesn't simply lie on the face as that was cut.", "In rev-vdW-DF2 2 of 6 starts of SiH3SiH2* didn't stay as they were. The lowest of those became SiH2SiH* + 2 H*, 0.02 eV below the given state, which may be short-lived.", "The top, with the layer, moves an atom of the slab by about 1.59 Å, so it doesn't simply lie on the face as that was cut."]}, "run_times": ["a search for a fragment's layers with the learned potential PET-MAD (197 atoms): 11,168 s on 16 vCPUs (AMD EPYC).", "anneals by molecular dynamics, and relaxations with a learned potential, and not DFT (147 atoms): 72 s on one shared H100.", "relaxations with a learned potential, and not DFT (147 atoms): 4 s on one shared H100.", "rev-vdW-DF2 relaxation of a slab in our DFT code, 5 runs (147 atoms): 286 to 552 s each on 16 vCPUs (AMD EPYC).", "rev-vdW-DF2 single point on a slab in our DFT code, with a search for lower electronic states, 3 runs (147 to 155 atoms): 45 to 1,698 s each on 16 vCPUs (AMD EPYC, Intel Xeon).", "a search for a fragment's poses with the learned potential PET-MAD (95 atoms): 487 s on 16 vCPUs (AMD EPYC).", "a search for a step's saddles with the learned potential PET-MAD, 2 runs (95 to 155 atoms): 728 to 1,946 s each on 16 vCPUs (AMD EPYC).", "a search for a fragment's poses among spectators with the learned potential PET-MAD (155 atoms): 3,860 s on 16 vCPUs (AMD EPYC).", "rev-vdW-DF2 search for a saddle and its ends in our DFT code, with the learned potential PET-MAD choosing the steps (155 atoms): 4,992 s on 16 vCPUs (Intel Xeon).", "r²SCAN+rVV10 single point on a slab in our DFT code, with a search for lower electronic states, 2 runs (147 to 155 atoms): 237 to 300 s each on 16 vCPUs (AMD EPYC).", "optB88-vdW single point on a slab in our DFT code, with a search for lower electronic states, 2 runs (147 to 155 atoms): 154 to 263 s each on 16 vCPUs (AMD EPYC, Intel Xeon).", "RPBE single point on a slab in our DFT code, with a search for lower electronic states, 2 runs (147 to 155 atoms): 90 to 92 s each on 16 vCPUs (AMD EPYC, Intel Xeon).", "rev-vdW-DF2 force constants of an adsorbate by finite differences in our DFT code, 2 runs (155 atoms): 1,517 to 2,106 s each on 16 vCPUs (Intel Xeon)."]}